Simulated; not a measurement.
{"formula": "SnSiO3", "space_group": "P2/c", "property": "band gap", "method": {"name": "HSE06, without phonons or spin–orbit coupling, but for the values that name the coupling", "program": "dft", "known_error": "In our tests on 31 oxides and halides of Zn, Cd, Ga, In, Ge, Sn or Sb, HSE06's gap was nearly always narrower than the measured one, by 0.55 eV on average."}, "notes": ["The change that spin–orbit coupling makes to the gap is from HSE06 made self-consistent with it.", "Coordinates of k are in the reciprocal axes of the conventional cell."], "structure": {"cell": {"a": 11.492, "b": 6.965, "c": 13.044, "beta": 121.28}, "sites": [["Sn", "4g", 0.1314, 0.4574, 0.1754], ["Sn", "4g", 0.2191, 0.1782, 0.8918], ["Sn", "4g", 0.4254, 0.1276, 0.3305], ["Si", "4g", 0.1443, 0.0936, 0.5994], ["Si", "4g", 0.2542, 0.3205, 0.4525], ["Si", "4g", 0.4607, 0.3705, 0.843], ["O", "2a", 0, 0, 0], ["O", "2f", 0.5, 0.724, 0.25], ["O", "4g", 0.1257, 0.2273, 0.6944], ["O", "4g", 0.1527, 0.4677, 0.3476], ["O", "4g", 0.188, 0.2468, 0.5296], ["O", "4g", 0.253, 0.0732, 0.1667], ["O", "4g", 0.2862, 0.1359, 0.3946], ["O", "4g", 0.3563, 0.4505, 0.2824], ["O", "4g", 0.3943, 0.4402, 0.541], ["O", "4g", 0.3967, 0.1991, 0.8823]], "relaxed_in": "r²SCAN", "starting_structure": "a calculated one from the Materials Project"}, "values": {"band_gap_eV": 3.45, "gap_type": "direct", "valence_top_at": "zone-boundary point k = (0, 0.5, 0)", "conduction_bottom_at": "zone-boundary point k = (0, 0.5, 0)", "least_direct_gap_eV": 3.45, "band_gap_with_spin_orbit_eV": 3.44, "least_direct_gap_with_spin_orbit_eV": 3.44}, "ground_state": {"method": "r²SCAN", "program": "dft", "energy_above_hull_meV_per_atom": 38, "band_gap_eV": 2.83, "band_gap_with_spin_orbit_eV": 2.82, "magnetic_order": "none"}, "run_times": {"this_property": ["HSE06 single point with band energies, 2 runs (60 atoms): 25 s (9 k-points, bands at 2 k-points) and 62 s (12 k-points, bands at 7 k-points) on 32 vCPUs.", "HSE06+SOC single point with band energies (60 atoms, 9 k-points, bands at 2 k-points): 4.5 min on 32 vCPUs (AMD EPYC).", "Together these used 3.1 vCPU-hours."]}}